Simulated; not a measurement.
{"material": "amorphous SiO₂/largely crystalline HfO₂ with an oxide layer of 75% Pm and 25% Eu", "family": "dipole layers between amorphous silica and largely crystalline hafnia", "design": {"dopant": "Eu", "codopant": "Pm", "share": 75}, "added_cations_1e14_per_cm2": {"Eu": 1.81, "Pm": 5.44}, "method": "Learned potentials made this structure. NEP89 quenched the two films, and PET-MAD relaxed them, and then, with every mass set to 25 u, melted the middle of the stack at 5000 K, held it at 3200 K for 4.5 ps, cooled it to 1400 K in 9 ps and then to 100 K, and relaxed it. r²SCAN in VASP at 420 eV (PAW, Γ point, dipole correction) then relaxed it for up to 12 steps, towards 0.12 eV/Å. Atoms tagged 0 stayed where the potentials put them, and those tagged 2 moved as one body. A threshold shift is the vacuum step of a blank, which is the same stack with a layer of HfO₂, less this stack's. The learned potential is poor for open 4f shells, so it melted Y in place of Eu, and only the DFT relaxation tells the two apart. There Eu is trivalent, with its 4f electrons held in the core, so their levels are left out of the gap. The learned potential is poor for open 4f shells, so it melted La in place of Pm, and only the DFT relaxation tells the two apart. There Pm is trivalent, with its 4f electrons held in the core, so their levels are left out of the gap. Our DFT code has no PAW file of Eu, Gd or Yb with 4f in the core, so VASP calculated these cells. The undoped ones are our DFT code's.", "check_against_measurements": "This method missed its check: for six elements, differences between mean shifts were 0.32 V off, where 0.25 was allowed and predicting no change gives 0.44. That supports a large change's direction, and not its size. The other quantities are unchecked. No measured shift was compared for Eu. No measured shift was compared for Pm.", "limits": "There is no silicon channel, gate metal or fixed charge, and the layer was put at the interface by hand. The potentials have no explicit long-range electrostatics. PET-MAD's energies favour large dipoles more than r²SCAN's do, so it probably exaggerates differences between layers. The slab's free faces can set its gap. The melt's height is fixed by an assumed volume for each oxide, which the added thickness mostly repeats.", "note": "This is one small glass. Its step scatters from glass to glass by 0.6 to 1.2 V, depending on the layer, so only the mean of many is a prediction. A state's shares are of its weight inside VASP's PAW spheres, and another division would give other shares.", "caution": "Some of these results are doubtful; see the notes after them.", "zero_of_the_shifts": "The blank only adds HfO₂ to HfO₂, which should shift nothing, yet its vacuum step lies 0.26 ± 0.05 V from that of the stack with no layer, for an unknown cause. So the zero of these shifts is unsure by about that much, and those from the blank were mostly more negative than the measured ones.", "threshold_shift_of_all_cells_V": {"mean": -0.5, "standard_error": 0.063, "cells": 128, "mean_from_the_stack_with_no_layer": -0.236}, "r2SCAN": {"vacuum_step_hafnia_less_silica_eV": -1.404, "slab_gap_eV": 3.97, "highest_filled_state_shares": {"O": 0.87, "Si": 0.0, "Hf": 0.05, "Pm": 0.07, "Eu": 0.01}, "lowest_empty_state_shares": {"O": 0.14, "Si": 0.0, "Hf": 0.86, "Pm": 0.0, "Eu": 0.0}, "threshold_shift_V": 0.115, "largest_force_left_eV_per_angstrom": 0.099, "dopants": {"Eu": {"effective_coordination_number": 5.75, "oxygen_bond_angstrom": 2.303, "share_of_its_oxygens_on_Si": 0.64, "share_of_its_oxygens_on_Hf": 0.27}, "Pm": {"effective_coordination_number": 5.48, "oxygen_bond_angstrom": 2.38, "share_of_its_oxygens_on_Si": 0.45, "share_of_its_oxygens_on_Hf": 0.55}}, "Si_O_Si_bridges": 41, "oxygens_on_one_Si": 14, "O_O_bonds": 0}, "structure_from_the_learned_potentials": {"cell_angstrom": [10.5, 10.5, 29.0], "elements": "O O O Si O Si Si Si Si O O O Si O O Si O O Si O Si O O Si O Si O Si O Si O O O O O Si O O Si O Si O O O O O O Si O O O O O O O Si O Si Si Si Si O Si O O O O O Si O O O O Hf O Hf Hf O O O O O O O O O Hf Hf O O O Hf O Hf O O O O Hf O Hf O O O Hf O Hf Hf O O O O Hf Hf Hf O Hf Hf O Hf O O O Hf Hf Hf O O O Hf O Hf O O O O O O O O Hf O O O Pm Pm Pm O Pm Eu Pm O O O O O O Pm O O O Eu O O", "tags": "10100111100101111100001100001000111111010101001000010001111010110101010022122122122221112121112222212211211121221221111211112212122111212111122211111111111111111111", "positions_angstrom": [[2.843, 5.62, 10.067], [8.64, 5.703, 7.483], [2.182, 9.785, 9.174], [5.654, 4.928, 6.674], [6.681, 10.021, 8.783], [5.349, 0.306, 8.495], [2.285, 3.795, 14.658], [3.454, 6.839, 11.013], [1.701, 4.893, 9.202], [6.353, 4.644, 8.12], [8.553, 8.902, 7.365], [5.242, 2.274, 14.651], [1.719, 0.686, 8.464], [7.587, 8.675, 12.389], [9.846, 7.762, 11.62], [8.751, 0.739, 10.981], [7.155, 0.958, 11.106], [9.427, 2.157, 10.526], [2.967, 1.622, 5.895], [2.766, 3.223, 5.584], [8.082, 9.222, 8.862], [2.188, 3.916, 7.953], [7.881, 7.898, 9.772], [0.491, 2.553, 10.746], [8.873, 7.211, 5.336], [7.969, 4.474, 8.33], [9.904, 9.843, 5.324], [2.728, 4.519, 6.538], [9.814, 4.822, 12.228], [0.227, 0.651, 5.865], [0.451, 7.987, 6.706], [4.494, 1.259, 5.402], [7.502, 3.812, 12.55], [9.064, 10.194, 9.739], [8.299, 4.516, 9.901], [3.388, 8.746, 8.741], [1.383, 1.525, 9.792], [7.631, 6.212, 11.75], [8.563, 2.838, 5.942], [1.255, 4.975, 14.333], [8.208, 5.837, 5.912], [4.752, 0.68, 9.957], [2.876, 1.287, 7.489], [4.956, 2.008, 12.085], [8.455, 3.114, 7.556], [5.592, 3.574, 5.808], [2.289, 7.581, 11.872], [9.53, 8.482, 6.152], [0.432, 0.506, 7.481], [6.58, 5.996, 5.865], [1.726, 0.815, 5.203], [4.048, 8.038, 10.023], [4.114, 5.325, 6.799], [0.811, 6.047, 8.492], [7.326, 1.817, 5.527], [8.294, 7.651, 11.332], [5.713, 7.701, 14.042], [4.15, 2.039, 13.48], [6.257, 9.027, 13.285], [1.43, 6.865, 7.24], [5.596, 0.726, 11.359], [1.761, 5.754, 6.089], [8.35, 4.731, 11.531], [0.778, 4.016, 10.158], [8.563, 4.352, 5.257], [3.341, 3.483, 13.438], [5.712, 1.647, 7.641], [4.397, 9.652, 7.852], [5.797, 2.002, 6.07], [9.431, 0.276, 12.355], [2.737, 7.598, 7.87], [9.898, 2.016, 5.561], [8.092, 3.166, 21.984], [9.566, 10.165, 23.368], [0.874, 9.866, 13.92], [9.568, 3.165, 23.368], [1.728, 8.415, 22.265], [6.808, 8.393, 20.185], [0.362, 4.913, 23.736], [2.842, 6.665, 21.98], [8.996, 3.412, 18.452], [5.562, 6.667, 21.786], [8.42, 1.416, 23.797], [3.169, 4.915, 23.794], [8.09, 6.668, 21.984], [6.546, 2.881, 17.815], [5.742, 3.009, 19.674], [2.909, 8.394, 18.24], [0.361, 8.416, 23.739], [6.856, 9.941, 14.483], [5.561, 10.165, 21.787], [6.112, 10.226, 19.568], [4.085, 3.493, 18.537], [10.49, 6.891, 19.588], [0.315, 3.164, 21.78], [5.61, 1.415, 23.743], [2.844, 3.165, 21.98], [8.421, 8.417, 23.797], [4.315, 3.164, 23.37], [1.909, 10.268, 18.26], [6.979, 1.416, 22.272], [3.168, 1.416, 23.794], [9.644, 0.513, 16.022], [8.391, 8.327, 16.198], [6.98, 4.916, 22.27], [9.754, 1.08, 18.967], [7.832, 4.667, 17.169], [0.377, 10.097, 19.696], [0.312, 10.164, 21.781], [6.461, 4.901, 20.07], [0.313, 6.666, 21.782], [8.422, 4.918, 23.796], [9.793, 7.04, 16.39], [6.977, 8.417, 22.274], [1.731, 4.914, 22.265], [1.501, 1.452, 20.214], [5.72, 6.776, 19.49], [2.944, 1.622, 18.618], [6.583, 6.487, 17.779], [4.312, 10.165, 23.371], [3.344, 8.665, 16.402], [7.01, 0.044, 17.791], [0.977, 4.935, 19.931], [5.024, 3.084, 16.419], [1.73, 1.416, 22.264], [9.566, 6.666, 23.368], [9.586, 8.645, 19.486], [5.61, 4.915, 23.741], [1.42, 2.932, 18.124], [4.313, 6.664, 23.371], [5.565, 3.164, 21.786], [8.489, 1.44, 17.353], [8.33, 2.909, 15.978], [4.814, 8.916, 18.704], [3.168, 8.415, 23.792], [3.777, 6.566, 18.886], [0.361, 1.416, 23.736], [7.023, 1.494, 20.191], [8.997, 5.372, 15.692], [3.335, 4.217, 15.875], [0.074, 3.017, 19.579], [2.84, 10.166, 21.981], [8.09, 10.166, 21.984], [5.609, 8.415, 23.746], [1.902, 0.244, 15.653], [1.643, 10.304, 12.004], [2.367, 5.045, 17.844], [1.614, 8.353, 20.113], [5.8, 5.253, 13.468], [9.19, 9.573, 14.31], [6.077, 8.57, 16.36], [9.248, 6.063, 18.26], [1.087, 7.169, 17.78], [3.184, 0.771, 13.646], [10.42, 7.595, 14.62], [0.931, 2.215, 12.233], [6.131, 4.685, 15.885], [9.721, 3.246, 14.13], [5.304, 9.876, 12.241], [4.571, 1.18, 19.672], [3.727, 1.429, 16.825], [0.632, 6.551, 12.862], [1.355, 2.556, 15.113], [4.569, 6.142, 11.903]]}, "structure_after_r2SCAN": {"cell_angstrom": [10.5, 10.5, 29.0], "elements": "O O O Si O Si Si Si Si O O O Si O O Si O O Si O Si O O Si O Si O Si O Si O O O O O Si O O Si O Si O O O O O O Si O O O O O O O Si O Si Si Si Si O Si O O O O O Si O O O O Hf O Hf Hf O O O O O O O O O Hf Hf O O O Hf O Hf O O O O Hf O Hf O O O Hf O Hf Hf O O O O Hf Hf Hf O Hf Hf O Hf O O O Hf Hf Hf O O O Hf O Hf O O O O O O O O Hf O O O Pm Pm Pm O Pm Eu Pm O O O O O O Pm O O O Eu O O", "tags": "10100111100101111100001100001000111111010101001000010001111010110101010022122122122221112121112222212211211121221221111211112212122111212111122211111111111111111111", "positions_angstrom": [[2.824, 5.647, 10.078], [8.64, 5.703, 7.483], [2.222, 9.793, 9.174], [5.654, 4.928, 6.674], [6.681, 10.021, 8.783], [5.348, 0.289, 8.457], [2.157, 3.674, 14.594], [3.477, 6.893, 10.969], [1.709, 4.897, 9.199], [6.353, 4.644, 8.12], [8.553, 8.902, 7.365], [5.135, 2.14, 14.527], [1.719, 0.686, 8.464], [7.539, 8.695, 12.368], [9.804, 7.773, 11.658], [8.731, 0.756, 10.925], [7.134, 0.952, 11.088], [9.379, 2.184, 10.458], [2.967, 1.622, 5.895], [2.766, 3.223, 5.584], [8.082, 9.222, 8.862], [2.188, 3.916, 7.953], [7.877, 7.897, 9.768], [0.442, 2.566, 10.718], [8.873, 7.211, 5.336], [7.969, 4.474, 8.33], [9.904, 9.843, 5.324], [2.728, 4.519, 6.538], [9.795, 4.825, 12.188], [0.227, 0.651, 5.865], [0.451, 7.987, 6.706], [4.494, 1.259, 5.402], [7.475, 3.842, 12.554], [9.067, 10.209, 9.698], [8.283, 4.535, 9.901], [3.422, 8.746, 8.712], [1.341, 1.506, 9.797], [7.592, 6.223, 11.756], [8.563, 2.838, 5.942], [1.108, 4.854, 14.308], [8.208, 5.837, 5.912], [4.726, 0.638, 9.908], [2.876, 1.287, 7.489], [4.892, 2.017, 11.969], [8.455, 3.114, 7.556], [5.592, 3.574, 5.808], [2.306, 7.742, 11.719], [9.53, 8.482, 6.152], [0.432, 0.506, 7.481], [6.58, 5.996, 5.865], [1.726, 0.815, 5.203], [4.154, 8.007, 9.941], [4.114, 5.325, 6.799], [0.811, 6.047, 8.492], [7.326, 1.817, 5.527], [8.259, 7.664, 11.332], [5.718, 7.681, 14.015], [4.048, 2.0, 13.34], [6.205, 9.044, 13.264], [1.43, 6.865, 7.24], [5.563, 0.717, 11.306], [1.761, 5.754, 6.089], [8.325, 4.741, 11.522], [0.774, 4.019, 10.139], [8.563, 4.352, 5.257], [3.22, 3.427, 13.367], [5.712, 1.647, 7.641], [4.407, 9.643, 7.784], [5.797, 2.002, 6.07], [9.463, 0.266, 12.258], [2.737, 7.598, 7.87], [9.898, 2.016, 5.561], [7.956, 3.068, 21.743], [9.43, 10.067, 23.128], [0.875, 9.684, 13.807], [9.431, 3.067, 23.128], [1.592, 8.316, 22.024], [6.679, 8.301, 19.963], [0.225, 4.815, 23.495], [2.705, 6.566, 21.74], [8.878, 3.288, 18.254], [5.426, 6.568, 21.546], [8.284, 1.318, 23.556], [3.033, 4.817, 23.554], [7.954, 6.57, 21.744], [6.416, 2.81, 17.605], [5.628, 2.912, 19.456], [2.816, 8.296, 17.974], [0.225, 8.317, 23.498], [6.774, 9.95, 14.475], [5.425, 10.067, 21.547], [5.977, 10.132, 19.346], [3.95, 3.397, 18.405], [10.426, 6.77, 19.377], [0.179, 3.066, 21.54], [5.474, 1.316, 23.503], [2.708, 3.067, 21.739], [8.285, 8.319, 23.556], [4.179, 3.066, 23.13], [1.801, 10.177, 18.014], [6.843, 1.318, 22.032], [3.032, 1.318, 23.553], [9.675, 0.362, 15.98], [8.306, 8.181, 16.046], [6.844, 4.818, 22.03], [9.637, 0.994, 18.826], [7.728, 4.526, 16.954], [0.282, 9.993, 19.449], [0.176, 10.066, 21.541], [6.346, 4.806, 19.847], [0.177, 6.567, 21.541], [8.286, 4.82, 23.555], [9.693, 6.893, 16.265], [6.841, 8.318, 22.033], [1.594, 4.815, 22.024], [1.398, 1.344, 19.99], [5.625, 6.684, 19.246], [2.824, 1.543, 18.407], [6.499, 6.406, 17.555], [4.176, 10.066, 23.131], [3.178, 8.647, 16.159], [6.927, -0.063, 17.6], [0.922, 4.834, 19.752], [4.896, 3.011, 16.234], [1.593, 1.317, 22.024], [9.43, 6.567, 23.127], [9.541, 8.52, 19.176], [5.474, 4.816, 23.5], [1.303, 2.86, 17.932], [4.177, 6.566, 23.13], [5.429, 3.066, 21.546], [8.434, 1.324, 17.164], [8.286, 2.788, 15.801], [4.743, 8.805, 18.412], [3.032, 8.317, 23.552], [3.699, 6.478, 18.636], [0.225, 1.318, 23.495], [6.887, 1.389, 19.972], [8.872, 5.266, 15.491], [3.183, 4.121, 15.818], [-0.042, 2.904, 19.361], [2.704, 10.067, 21.74], [7.953, 10.068, 21.744], [5.473, 8.317, 23.505], [1.86, 0.164, 15.471], [1.514, 10.338, 11.929], [2.3, 4.928, 17.777], [1.528, 8.271, 19.886], [5.881, 5.361, 13.405], [9.187, 9.467, 14.202], [6.101, 8.548, 16.26], [9.176, 5.902, 18.097], [1.046, 6.975, 17.59], [3.066, 0.731, 13.454], [10.421, 7.481, 14.584], [0.828, 2.233, 12.218], [6.032, 4.574, 15.663], [9.692, 3.295, 14.029], [5.274, 9.876, 12.202], [4.458, 1.066, 19.427], [3.599, 1.369, 16.629], [0.736, 6.551, 12.79], [1.229, 2.417, 14.996], [4.496, 6.166, 11.945]]}, "notes_on_the_results": {"known_limit": "Where our DFT code holds a lanthanide's 4f shell in the core, it uses pslibrary's PAW files with an added f projector. That projector was set by agreement with VASP, so a repeat in VASP isn't wholly independent. "}, "run_times": ["melt and quench of 2 cells with the learned potential PET-MAD, 64 runs (164 atoms): 1,916 to 7,999 s each on 4 vCPUs (AMD EPYC, Intel Xeon).", "r²SCAN relaxation in VASP, 128 runs (164 atoms): 861 to 7,116 s each on 16 vCPUs (AMD EPYC, Intel Xeon).", "HSE06 single point in VASP, 4 runs (164 atoms): 1,146 to 2,007 s each on 16 vCPUs (AMD EPYC)."]}